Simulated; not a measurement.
{"material": "amorphous SiO₂", "defect": "Co in place of Si", "method": "These results are calculated by density functional theory, in the hybrid HSE06 unless a key names another functional. The film is modelled by 6 periodic cells, with no surface, which were chosen from 12 for a low energy, a wide gap and few dangling bonds. First the learned potential PET-MAD-S 1.6 quenched them from the melt at about 80 K/ps, with springs to keep hot anions from pairing. r²SCAN then aged each by keeping whichever of over 100 local disturbances lowered it, and r²SCAN+rVV10 relaxed it to zero stress. Plain r²SCAN then relaxed its atoms once more. Each site is a random Si atom of a cell. The film only relaxes about the defect, and isn't melted or annealed with it, so an impurity that was there during growth may be bonded otherwise. Our plane-wave PAW DFT code relaxed each charge at fixed volume and spin, first in r²SCAN (500 eV) from distorted starts and from the neighbouring charges' structures, and then in HSE06 (450 eV) from the best of those, at the k-point (¼, ¼, ¼), with Γ too for the band edges. Spin–orbit coupling and zero-point motion are left out. Charged cells have Kumagai and Oba's correction, and vertical levels that of Gake et al., both in our own code, with the film's dielectric constants from perturbation theory in r²SCAN, at Γ in one to three of its cells.", "known_error": "In our tests, mostly on vacancies, H and main-group guests in oxides and nitrides, a site's thermodynamic level in HSE06 moved by 0.05 eV in VASP at the same structures (root mean square), by 0.2 in a cell four times as large, and by 0.2 with 60% more starts, which moved a mean of six sites by 0.1. Most hardly moved, and a few by 1 eV or more. Those starts moved HSE06's vertical levels by 0.4 eV, and formation energies in both HSE06 and r²SCAN by 0.2, apart from two sites in Si₃N₄. Where we compared them, HSE06's gaps of such cells lay from about 1.5 eV under measured ones (SiO₂ and AlN) to about 1 over (Nb₂O₅), so whether a level near an edge is in a real film's gap isn't settled.", "check_against_measurements": "In HSE06, eleven vertical levels in amorphous oxides were 0.9 eV from measured absorption, photoemission and detrapping energies (root mean square), which misses our bar of 0.6, though an absorption also has the attraction that these leave out. The error in a change was 1.2 eV, against 2.1 for predicting none. HSE06's thermodynamic levels in two silicate glasses failed against redox potentials in melts: under 80% of pairs were in order, and changes were worse than predicting none. A melt compensates each charge and these cells don't, and the errors follow the defect's charge, by about 1 eV for each unit.", "warnings": ["Some of these results are doubtful; see the notes after them."], "definitions": "A level is the Fermi level at which two relaxed charges are equal in energy, whatever barrier lies between them. A vertical level keeps the atoms of its first charge, and has no attraction between electron and hole. Each method's edges are its own highest filled and lowest empty levels of the same cell with nothing added. They can be tail states, and they and the film's own traps can lie on the miscoordinated atoms that a fast quench leaves. U is the level at which a charge gains an electron less that at which it loses one. It is given only at sites where every carrier is on or beside the defect, and the spin on the Co changes in both steps with no bond between anions made or broken, so its mean needn't be the difference of the mean levels. A carrier counts as spread if under about half of it lies in a sphere of 15 atoms' volume. So small a cell can't hold a shallow, hydrogen-like state. A state with no unpaired electron is spin-restricted. Each method has its own state of each charge, which is the lowest that it found, except that one with a spread carrier has to be 0.7 eV lower to count, and one with a carrier trapped elsewhere 0.5 eV. Charges that weren't tried can be lower, as the film itself can trap further carriers. A bond is any contact within 0.45 Å of the covalent radii's sum that no third atom bridges at over 80°. Formation energies have the Fermi level at the method's own valence edge, and exchange atoms with fcc Co and Si. They leave out what the glass itself gained, where undoing the defect shows a gain. If the Co held all the change, its formal valence would be the charge plus 4.", "charges_tried": ["+1", "0", "−1", "−2"], "charges_left_out_as_too_large_for_the_cell": ["−3"], "sites": 6, "levels": [{"charges": "+1/0", "above_valence_edge_in_hse06_ev": {"mean": 0.22, "standard_deviation": 0.15, "sites": 6}, "below_conduction_edge_in_hse06_ev": {"mean": 7.27, "standard_deviation": 0.13, "sites": 6}, "above_valence_edge_by_site_in_hse06_ev": [0.35, 0.35, 0.05, 0.06, 0.14, 0.36], "above_valence_edge_in_r2scan_ev": {"mean": -0.07, "standard_deviation": 0.16, "sites": 6}, "notes_on_hse06": ["At 4 of the 6 sites the spin changes on the atoms beside the Co, and hardly on the Co itself."]}, {"charges": "0/−1", "above_valence_edge_in_hse06_ev": {"mean": 2.68, "standard_deviation": 0.11, "sites": 6}, "below_conduction_edge_in_hse06_ev": {"mean": 4.81, "standard_deviation": 0.14, "sites": 6}, "above_valence_edge_by_site_in_hse06_ev": [2.64, 2.58, 2.64, 2.76, 2.87, 2.58], "above_valence_edge_in_r2scan_ev": {"mean": 2.49, "standard_deviation": 0.12, "sites": 6}}, {"charges": "−1/−2", "above_valence_edge_in_hse06_ev": {"mean": 5.66, "standard_deviation": 0.15, "sites": 6}, "below_conduction_edge_in_hse06_ev": {"mean": 1.83, "standard_deviation": 0.19, "sites": 6}, "above_valence_edge_by_site_in_hse06_ev": [5.47, 5.64, 5.7, 5.65, 5.93, 5.59], "above_valence_edge_in_r2scan_ev": {"mean": 5.13, "standard_deviation": 0.16, "sites": 6}}], "vertical_levels": [{"from_charge": "+1", "to_charge": "0", "above_valence_edge_in_hse06_ev": {"mean": 1.6, "standard_deviation": 0.34, "sites": 6}, "below_conduction_edge_in_hse06_ev": {"mean": 5.89, "standard_deviation": 0.31, "sites": 6}, "above_valence_edge_by_site_in_hse06_ev": [2.05, 1.69, 1.3, 1.33, 1.31, 1.93]}, {"from_charge": "0", "to_charge": "+1", "above_valence_edge_in_hse06_ev": {"mean": -0.47, "sites": 1}, "below_conduction_edge_in_hse06_ev": {"mean": 7.95, "sites": 1}, "above_valence_edge_by_site_in_hse06_ev": [null, null, null, null, null, -0.47], "notes_on_hse06": ["At 5 of the 6 sites there is no value, as a carrier lay away from the defect, the orbital nearest the gap wasn't the defect's, the changed state wasn't found on it, or a calculation failed. The mean leaves such sites out.", "At 1 of the 6 sites it lies within the valence band."]}, {"from_charge": "0", "to_charge": "−1", "above_valence_edge_in_hse06_ev": {"mean": 3.7, "standard_deviation": 0.12, "sites": 6}, "below_conduction_edge_in_hse06_ev": {"mean": 3.79, "standard_deviation": 0.14, "sites": 6}, "above_valence_edge_by_site_in_hse06_ev": [3.65, 3.62, 3.67, 3.75, 3.91, 3.59]}, {"from_charge": "−1", "to_charge": "0", "above_valence_edge_in_hse06_ev": {"mean": 1.7, "standard_deviation": 0.11, "sites": 6}, "below_conduction_edge_in_hse06_ev": {"mean": 5.8, "standard_deviation": 0.14, "sites": 6}, "above_valence_edge_by_site_in_hse06_ev": [1.66, 1.58, 1.66, 1.8, 1.86, 1.62]}, {"from_charge": "−1", "to_charge": "−2", "above_valence_edge_in_hse06_ev": {"mean": 6.85, "standard_deviation": 0.12, "sites": 6}, "below_conduction_edge_in_hse06_ev": {"mean": 0.64, "standard_deviation": 0.16, "sites": 6}, "above_valence_edge_by_site_in_hse06_ev": [6.69, 6.77, 6.86, 6.82, 7.04, 6.91]}, {"from_charge": "−2", "to_charge": "−1", "above_valence_edge_in_hse06_ev": {"mean": 4.47, "standard_deviation": 0.21, "sites": 6}, "below_conduction_edge_in_hse06_ev": {"mean": 3.02, "standard_deviation": 0.24, "sites": 6}, "above_valence_edge_by_site_in_hse06_ev": [4.32, 4.5, 4.55, 4.52, 4.78, 4.15]}], "u_by_charge_in_hse06_ev": {"0": {"mean": 2.25, "standard_deviation": 0.04, "sites": 2}, "−1": {"mean": 2.99, "standard_deviation": 0.1, "sites": 6}}, "states_in_hse06": [{"charge": "+1", "sites_by_where_its_carriers_lie": {"on or beside the defect": 6}, "sites_where_it_is_the_lowest_of_the_charges_tried_somewhere_in_the_gap": 6, "sites_by_unpaired_electrons": {"4": 6}, "sites_by_element_with_most_spin": {"Co": 6}, "spin_on_the_added_Co_where_the_state_has_unpaired_electrons": {"mean": 3.0, "standard_deviation": 0.42, "sites": 6}, "bonds_of_the_added_Co": {"O": {"mean_number": 4.2, "mean_length_angstrom": 1.79}}, "formation_energy_in_r2scan_ev": {"mean": 7.35, "standard_deviation": 0.24, "sites": 6}}, {"charge": "0", "sites_by_where_its_carriers_lie": {"on or beside the defect": 6}, "sites_where_it_is_the_lowest_of_the_charges_tried_somewhere_in_the_gap": 6, "sites_by_unpaired_electrons": {"5": 6}, "sites_by_element_with_most_spin": {"Co": 6}, "spin_on_the_added_Co_where_the_state_has_unpaired_electrons": {"mean": 3.38, "standard_deviation": 0.01, "sites": 6}, "bonds_of_the_added_Co": {"O": {"mean_number": 4.0, "mean_length_angstrom": 1.76}}, "formation_energy_in_r2scan_ev": {"mean": 7.28, "standard_deviation": 0.12, "sites": 6}}, {"charge": "−1", "sites_by_where_its_carriers_lie": {"on or beside the defect": 6}, "sites_where_it_is_the_lowest_of_the_charges_tried_somewhere_in_the_gap": 6, "sites_by_unpaired_electrons": {"4": 6}, "sites_by_element_with_most_spin": {"Co": 6}, "spin_on_the_added_Co_where_the_state_has_unpaired_electrons": {"mean": 3.21, "standard_deviation": 0.01, "sites": 6}, "bonds_of_the_added_Co": {"O": {"mean_number": 4.0, "mean_length_angstrom": 1.83}}, "formation_energy_in_r2scan_ev": {"mean": 9.77, "standard_deviation": 0.21, "sites": 6}}, {"charge": "−2", "sites_by_where_its_carriers_lie": {"on or beside the defect": 6}, "sites_where_it_is_the_lowest_of_the_charges_tried_somewhere_in_the_gap": 6, "sites_by_unpaired_electrons": {"3": 6}, "sites_by_element_with_most_spin": {"Co": 6}, "spin_on_the_added_Co_where_the_state_has_unpaired_electrons": {"mean": 2.74, "standard_deviation": 0.01, "sites": 6}, "bonds_of_the_added_Co": {"O": {"mean_number": 4.0, "mean_length_angstrom": 1.94}}, "formation_energy_in_r2scan_ev": {"mean": 14.9, "standard_deviation": 0.35, "sites": 6}}], "film": {"cells": 6, "atoms_in_a_cell": {"O": 72, "Si": 36}, "atoms_of_all_its_cells_by_number_of_bonds_in_r2scan": {"O": {"2": 432}, "Si": {"4": 216}}, "density_in_r2scan_rvv10_g_per_cm3": 2.26, "static_dielectric_constant_in_r2scan": 3.8, "electronic_dielectric_constant_in_r2scan": 2.14, "gap_in_hse06_ev": 7.49, "gap_in_r2scan_ev": 6.37, "cells_found_to_trap_one_hole_stably_with_nothing_added_in_hse06": "2 of 6", "cells_found_to_trap_one_electron_stably_with_nothing_added_in_hse06": "1 of 6"}, "notes_on_the_results": {"warnings": ["HSE06 often shares a hole between two O in silica, as at five of our six sites of Al there, where spin resonance finds it on one."]}, "run_times": ["a batch of r²SCAN relaxations in our DFT code, 94 runs (108 atoms): 14 to 1,098 s each on 16 vCPUs (AMD EPYC, Intel Xeon).", "a batch of r²SCAN single points in our DFT code, 6 runs (108 atoms): 9 to 12 s each on 16 vCPUs (AMD EPYC).", "a batch of HSE06 relaxations in our DFT code, 41 runs (108 atoms): 50 to 5,396 s each on 16 vCPUs (AMD EPYC).", "a batch of HSE06 single points in our DFT code, 12 runs (108 atoms): 28 to 5,887 s each on 16 vCPUs (AMD EPYC, Intel Xeon)."]}